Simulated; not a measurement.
{"formula": "Zr(SO4)2·4H2O", "space_group": "Fddd", "property": "spin–orbit splittings at the band edges", "method": {"name": "r²SCAN with spin–orbit coupling", "program": "dft", "known_error": "In our tests on 11 semiconductors with no atom heavier than tellurium, r²SCAN's split-off energies were typically 5% under the measured ones (in Carrier and Wei, arXiv:cond-mat/0403409), while its gaps are usually too narrow, and its spin splittings have had only one test against measurement (Sakano et al., arXiv:1205.3005)."}, "notes": ["The bands, and so the gap, were made self-consistent with spin–orbit coupling, with no atom moved.", "The crystal has an inversion, which with time reversal keeps every level twofold, so no band's spins are split.", "Coordinates of k are in the reciprocal axes of the conventional cell.", "The remaining notes are on the crystal's structure and ground state.", "The gap in r²SCAN+rVV10 is typically 20 to 30% too narrow, by our tests."], "structure": {"origin_choice": 2, "cell": {"a": 5.407, "b": 11.694, "c": 25.825}, "sites": [["Zr", "8a", 0.125, 0.125, 0.125], ["H", "32h", 0.064, 0.0036, 0.3079], ["H", "32h", 0.1174, 0.3553, 0.2746], ["S", "16g", 0.125, 0.125, 0.4314], ["O", "32h", 0.0958, 0.3192, 0.3089], ["O", "32h", 0.0965, 0.3569, 0.7133], ["O", "32h", 0.0966, 0.0238, 0.8528]], "relaxed_in": "r²SCAN+rVV10", "starting_structure": "a guess, made by putting other elements into another crystal's structure, and relaxing or resizing it with learned potentials"}, "values": {"r²SCAN_gap_without_the_coupling_eV": 4.57, "r²SCAN_gap_with_the_coupling_eV": 4.57, "valence_top_at": "near k = (0.27, 0.98, 0.98)", "conduction_bottom_at": "near k = (0.03, 0.99, 0.7)", "valence_spin_splitting_meV": 0, "valence_spin_splitting_coefficient_α_eV_Å": 0, "conduction_spin_splitting_meV": 0, "conduction_spin_splitting_coefficient_α_eV_Å": 0}, "ground_state": {"method": "r²SCAN+rVV10", "program": "dft", "energy_above_hull_meV_per_atom": 0, "magnetic_order": "none"}, "notes_on_the_results": {"notes": ["Without the coupling, neither edge is a threefold level that lies clear of the other bands, so no split-off energy is given."]}, "run_times": {"this_property": ["r²SCAN single point (46 atoms, 20 k-points): 17 s on 4 vCPUs (Intel Xeon).", "r²SCAN single point (46 atoms, 120 k-points): 12 s on 16 vCPUs (Intel Xeon).", "r²SCAN single point with band energies, 3 runs (46 atoms, 20 k-points): from 4 s (bands at 18 k-points) to 6 s (bands at 42 k-points) on 16 vCPUs (AMD EPYC), summing to 14 s.", "r²SCAN+SOC single point with band energies (46 atoms, 20 k-points, with a search for the band edges over many further k-points): 13 s on 16 vCPUs (AMD EPYC).", "Together these used 12 vCPU-minutes."]}}